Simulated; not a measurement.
{"formula": "La3Zn2In", "space_group": "P4/mmm", "property": "magnetic ordering temperature, exchange couplings and magnons", "method": {"name": "r²SCAN linear response, with a classical Monte Carlo", "program": "The DFT code and UppASD 6.0.2"}, "notes": ["The spins are turned slightly, with all the electrons free to relax, and the energy is mapped on E = −Σ J e·e over pairs of unit vectors, so a positive J favours parallel spins.", "The model leaves out anisotropy, which can hold a collinear order against a small gain.", "The Curie–Weiss temperature is much rougher than an ordering temperature, and can have the wrong sign where couplings compete.", "A coupling's neighbours are the number of such pairs that an atom of its first site has, on average.", "An element's sites are numbered as they come in the structure."], "caution": "Some of these results are doubtful; see the notes after them.", "structure": {"cell": {"a": 3.771, "c": 11.781}, "sites": [["La", "1a", 0, 0, 0], ["La", "2g", 0, 0, 0.3149], ["Zn", "2h", 0.5, 0.5, 0.1542], ["In", "1d", 0.5, 0.5, 0.5]], "relaxed_in": "r²SCAN", "starting_structure": "a calculated one from the Alexandria database"}, "values": {"curie_temperature_K": null, "mean_field_temperature_K": null, "curie_weiss_temperature_K": 29, "model_keeps_the_order": false, "magnon_bandwidth_meV": null, "mean_spins_with_what_they_induce_μB": {"La2": 0.13}, "chief_couplings": [{"pair": "La2–La2", "distance_Å": 3.77, "neighbours": 4, "J_meV": 1.67}, {"pair": "La2–La2", "distance_Å": 4.36, "neighbours": 1, "J_meV": 0.34}, {"pair": "La2–La2", "distance_Å": 5.77, "neighbours": 4, "J_meV": -0.32}, {"pair": "La2–La2", "distance_Å": 6.89, "neighbours": 4, "J_meV": -0.34}, {"pair": "La2–La2", "distance_Å": 7.42, "neighbours": 1, "J_meV": 0.3}, {"pair": "La2–La2", "distance_Å": 7.54, "neighbours": 4, "J_meV": 0.25}, {"pair": "La2–La2", "distance_Å": 8.43, "neighbours": 8, "J_meV": 0.18}]}, "ground_state": {"method": "r²SCAN", "program": "dft", "energy_above_hull_meV_per_atom": 21, "magnetic_order": "ferromagnetic", "kind_of_order_is_decided_in_this_method": false}, "notes_on_the_results": {"notes": ["No d or f shell in it has a moment of over 0.25 μB, so the model takes the atoms with the largest moments for its spins. Such moments needn't act as rigid spins, so its temperatures may be far off.", "In this calculation it is a metal.", "All of one atom's couplings add up to: La2 +7.50 meV. The model fades them out between 12 and 24 Å, and each sum is of the faded ones, though the chief couplings are given whole.", "Cooled in UppASD, the model ends in another collinear order, 2.9 meV per spin below this order. That gain is 43.5% of the cooled state's energy. In that state the La2–La2 pairs at 5.77 Å that are parallel in this order have a mean cosine of −1.00, and the La2–La2 pairs at 6.89 Å that are parallel in this order have a mean cosine of −1.00.", "In a classical Monte Carlo (UppASD) the cooled state orders at 45 K, against 51 K in mean field. Since that state isn't the collinear order that was calculated, neither of its temperatures is given as a value. Couplings from small turns may not hold so far from the calculated order, so they suggest only that turning some spins would lower it. Moments this small change their size as they turn, which the model leaves out, so the temperatures may be wrong by a factor of two or more.", "The response is on a k-mesh of 486 points, with a smearing of 0.1 eV.", "A metal's distant couplings converge slowly. In our test on 142 metals of up to 16 atoms, by the force theorem, a k-mesh 1.5 times as fine, with the couplings faded out by 36 Å, changed the mean-field temperature by a median 1%. It changed those stiffnesses and magnon speeds that we would give as values by a median 3%, and one in ten by over 14%, and it reversed the order's stability against small turns in 9 of the metals.", "The remaining notes are on the crystal's structure and ground state.", "The magnetic order is undecided, since the lowest states are too close to rank with confidence. DFT often gives a metal weak moments that the real one lacks, so this one's may not be real."]}, "run_times": {"this_property": ["r²SCAN single point (6 atoms, 100 k-points, spin-polarised, light settings): 9 s on 4 vCPUs (AMD EPYC).", "r²SCAN single point with exchange couplings (6 atoms, 486 k-points, spin-polarised): 16 min on 8 vCPUs (Intel Xeon).", "UppASD, classical Heisenberg Monte Carlo temperature scan with the model's ground state (2 spins and 680 couplings per cell, supercells of some thousands of spins): 8.7 min on 2 vCPUs (AMD EPYC).", "Together these used 2.4 vCPU-hours."]}}